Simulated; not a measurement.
{"material": "amorphous SiO₂/largely crystalline HfO₂ with an oxide layer of 75% Be and 25% Ti", "family": "dipole layers between amorphous silica and largely crystalline hafnia", "design": {"dopant": "Ti", "codopant": "Be", "share": 75}, "added_cations_1e14_per_cm2": {"Be": 5.44, "Ti": 1.81}, "method": "Learned potentials made this structure. NEP89 quenched the two films, and PET-MAD relaxed them, and then, with every mass set to 25 u, melted the middle of the stack at 5000 K, held it at 3200 K for 4.5 ps, cooled it to 1400 K in 9 ps and then to 100 K, and relaxed it. r²SCAN at 500 eV (PAW, Γ point, dipole correction) then relaxed it for up to 12 steps, towards 0.12 eV/Å. Atoms tagged 0 stayed where the potentials put them, and those tagged 2 moved as one body. The undoped stacks' and crystalline oxides' values were calculated beforehand in the DFT code, with the same PAW files. A threshold shift is the vacuum step of a blank, which is the same stack with a layer of HfO₂, less this stack's.", "check_against_measurements": "This method missed its check: for six elements, differences between mean shifts were 0.32 V off, where 0.25 was allowed and predicting no change gives 0.44. That supports a large change's direction, and not its size. The other quantities are unchecked. No measured shift was compared for Be. Measured with Ti alone, in other stacks: about +0.25 V for 1 nm of its oxide (Maeng et al., Applied Physics Letters 96, 082905, 2010).", "limits": "There is no silicon channel, gate metal or fixed charge, and the layer was put at the interface by hand. The potentials have no explicit long-range electrostatics. PET-MAD's energies favour large dipoles more than r²SCAN's do, so it probably exaggerates differences between layers. The slab's free faces can set its gap. The melt's height is fixed by an assumed volume for each oxide, which the added thickness mostly repeats.", "note": "This is one small glass. Its step scatters from glass to glass by 0.6 to 1.2 V, depending on the layer, so only the mean of many is a prediction. A state's shares are as the DFT code divides it among the atoms, and another division would give other shares.", "zero_of_the_shifts": "The blank only adds HfO₂ to HfO₂, which should shift nothing, yet its vacuum step lies 0.26 ± 0.05 V from that of the stack with no layer, for an unknown cause. So the zero of these shifts is unsure by about that much, and those from the blank were mostly more negative than the measured ones.", "threshold_shift_of_all_cells_V": {"mean": 0.125, "standard_error": 0.074, "cells": 128, "mean_from_the_stack_with_no_layer": 0.389}, "r2SCAN": {"vacuum_step_hafnia_less_silica_eV": -1.457, "slab_gap_eV": 3.304, "highest_filled_state_shares": {"O": 0.94, "Si": 0.03, "Hf": 0.01, "Ti": 0.0, "Be": 0.02}, "lowest_empty_state_shares": {"O": 0.21, "Si": 0.02, "Hf": 0.02, "Ti": 0.75, "Be": 0.0}, "threshold_shift_V": 0.355, "largest_force_left_eV_per_angstrom": 0.118, "dopants": {"Be": {"effective_coordination_number": 2.98, "oxygen_bond_angstrom": 1.603, "share_of_its_oxygens_on_Si": 0.42, "share_of_its_oxygens_on_Hf": 0.58}, "Ti": {"effective_coordination_number": 4.25, "oxygen_bond_angstrom": 1.858, "share_of_its_oxygens_on_Si": 0.67, "share_of_its_oxygens_on_Hf": 0.56}}, "Si_O_Si_bridges": 42, "oxygens_on_one_Si": 12, "O_O_bonds": 0}, "structure_from_the_learned_potentials": {"cell_angstrom": [10.5, 10.5, 28.0], "elements": "O Si O Si O O Si Si O Si O Si O O O O Si O O O O Si Si O O O Si O O O O O Si O O O O Si O O O O Si O O Si Si Si O O O Si O O Si O O O O O O Si Si O O O O O Si Si Si Si O O O O O Hf O Hf O Hf O O O O Hf O O O Hf O O O Hf Hf O O O O O Hf O O O Hf O O O O O Hf Hf Hf Hf Hf Hf O O Hf O O O O Hf Hf O Hf O O Hf O Hf O O O O Hf Hf Hf O O O O O Ti O Be O O O Be O O O Be O O Be Ti Be Be", "tags": "110001111000001110101000011001101010100010010100000011001001111111111100121211121111221212211211111221221222122112122122212212122222111122121211111111111111111111", "positions_angstrom": [[0.504, 7.564, 11.623], [7.168, 3.525, 10.841], [5.775, 4.204, 5.557], [0.482, 7.724, 6.201], [7.397, 4.171, 7.567], [2.8, 3.666, 9.975], [5.602, 10.042, 11.103], [5.584, 7.281, 12.617], [5.948, 3.441, 11.885], [7.151, 4.893, 6.12], [1.87, 5.605, 8.436], [2.647, 4.184, 8.446], [4.549, 8.046, 6.458], [10.038, 4.964, 7.432], [6.828, 2.506, 9.614], [7.264, 4.992, 10.119], [6.569, 6.401, 9.766], [0.224, 9.252, 5.656], [7.698, 7.567, 9.572], [6.677, 8.81, 7.571], [5.31, 0.909, 11.978], [1.114, 0.074, 6.109], [10.056, 5.0, 5.801], [2.691, 8.866, 8.362], [0.391, 0.531, 7.477], [0.766, 2.605, 11.405], [2.031, 3.578, 11.399], [0.072, 7.45, 7.776], [1.223, 1.496, 5.328], [10.197, 5.768, 9.93], [9.666, 0.714, 12.251], [8.544, 4.627, 5.296], [3.06, 9.115, 9.87], [0.797, 4.043, 5.32], [1.426, 5.048, 11.821], [3.434, 2.932, 5.612], [6.921, 9.981, 10.143], [5.918, 7.465, 7.09], [4.088, 4.281, 7.711], [10.306, 6.548, 5.318], [0.653, 7.028, 14.495], [8.363, 1.619, 7.662], [0.286, 5.98, 8.457], [2.318, 8.652, 13.176], [2.669, 10.062, 6.162], [6.868, 6.318, 15.269], [9.507, 0.617, 8.284], [7.537, 9.067, 8.917], [5.611, 6.534, 8.382], [2.092, 7.518, 6.149], [8.942, 9.605, 8.389], [4.738, 3.371, 6.514], [8.641, 3.047, 11.368], [9.824, 1.276, 9.71], [7.131, 2.637, 8.052], [1.788, 3.089, 7.574], [9.4, 5.891, 12.513], [5.706, 2.26, 7.285], [6.842, 6.506, 6.152], [6.783, 7.013, 13.754], [4.43, 9.921, 10.002], [9.806, 1.882, 11.203], [1.882, 8.08, 14.615], [5.744, 6.705, 11.127], [4.332, 6.511, 13.323], [3.721, 0.467, 16.828], [5.56, 8.922, 12.324], [3.06, 7.734, 10.771], [1.851, 8.401, 11.673], [0.124, 5.985, 11.472], [1.808, 2.898, 5.936], [3.081, 8.616, 6.796], [6.443, 2.375, 17.035], [2.026, 9.06, 22.7], [9.01, 0.24, 19.088], [5.526, 9.058, 22.695], [4.14, 8.468, 17.887], [0.214, 6.598, 18.524], [9.052, 5.536, 19.085], [3.777, 2.661, 22.262], [2.056, 2.675, 18.731], [3.904, 1.601, 18.575], [8.526, 2.996, 15.239], [3.818, 2.892, 16.779], [3.779, 4.13, 20.871], [7.278, 4.129, 20.88], [5.436, 4.144, 17.456], [2.035, 6.618, 22.644], [1.736, 7.843, 18.311], [0.276, 4.133, 20.883], [7.275, 2.656, 22.266], [9.206, 7.845, 17.789], [6.745, 7.262, 16.576], [9.025, 6.616, 22.651], [3.618, 6.781, 18.576], [0.241, 1.518, 18.521], [5.562, 0.358, 19.045], [7.758, 0.187, 16.75], [1.981, 5.366, 18.984], [2.03, 3.809, 22.691], [7.28, 1.404, 20.68], [7.201, 1.585, 15.378], [3.784, 6.659, 20.685], [0.268, 1.407, 20.685], [0.326, 5.317, 16.954], [5.529, 5.248, 21.168], [0.274, 9.379, 20.886], [7.279, 6.657, 20.689], [3.009, 7.286, 15.442], [3.774, 9.379, 20.879], [9.024, 3.808, 22.699], [9.206, 3.974, 16.774], [2.037, 4.003, 17.234], [3.777, 7.91, 22.272], [2.484, 9.522, 17.413], [0.276, 7.912, 22.279], [9.026, 5.249, 21.175], [2.215, 0.182, 19.052], [5.527, 1.365, 22.632], [7.276, 7.909, 22.276], [3.775, 1.404, 20.68], [2.343, 1.551, 14.74], [7.278, 9.376, 20.881], [5.527, 6.615, 22.645], [9.334, 9.533, 16.417], [0.274, 2.661, 22.27], [5.235, 3.081, 19.073], [5.527, 10.492, 21.162], [0.278, 6.66, 20.694], [9.024, 9.06, 22.704], [2.024, 10.496, 21.168], [5.523, 3.807, 22.692], [7.443, 6.589, 18.385], [1.838, 9.776, 10.763], [0.449, 2.779, 16.812], [8.432, 5.728, 15.254], [2.024, 1.369, 22.636], [9.024, 10.496, 21.169], [7.321, 1.298, 18.601], [2.029, 5.249, 21.169], [1.625, 9.449, 15.452], [9.022, 1.366, 22.643], [8.95, 2.66, 18.327], [5.522, 5.843, 18.903], [7.379, 4.824, 17.425], [9.395, 6.843, 14.113], [2.709, 4.281, 14.779], [1.109, 0.518, 14.934], [10.01, 0.349, 14.847], [8.927, 8.437, 14.768], [5.234, 1.414, 14.646], [9.06, 0.399, 13.557], [7.44, 0.465, 13.715], [5.658, 5.19, 15.336], [3.714, 5.415, 17.033], [5.907, 0.682, 13.424], [0.413, 10.424, 17.318], [3.195, 2.98, 12.448], [3.814, 1.475, 15.62], [3.828, 5.702, 14.912], [2.664, 2.879, 14.006], [4.784, 2.506, 12.045]]}, "structure_after_r2SCAN": {"cell_angstrom": [10.5, 10.5, 28.0], "elements": "O Si O Si O O Si Si O Si O Si O O O O Si O O O O Si Si O O O Si O O O O O Si O O O O Si O O O O Si O O Si Si Si O O O Si O O Si O O O O O O Si Si O O O O O Si Si Si Si O O O O O Hf O Hf O Hf O O O O Hf O O O Hf O O O Hf Hf O O O O O Hf O O O Hf O O O O O Hf Hf Hf Hf Hf Hf O O Hf O O O O Hf Hf O Hf O O Hf O Hf O O O O Hf Hf Hf O O O O O Ti O Be O O O Be O O O Be O O Be Ti Be Be", "tags": "110001111000001110101000011001101010100010010100000011001001111111111100121211121111221212211211111221221222122112122122212212122222111122121211111111111111111111", "positions_angstrom": [[0.57, 7.689, 11.562], [7.183, 3.58, 10.833], [5.775, 4.204, 5.557], [0.482, 7.724, 6.201], [7.397, 4.171, 7.567], [2.801, 3.695, 9.979], [5.572, 10.218, 11.029], [5.549, 7.469, 12.542], [5.98, 3.544, 11.899], [7.151, 4.893, 6.12], [1.87, 5.605, 8.436], [2.647, 4.184, 8.446], [4.549, 8.046, 6.458], [10.038, 4.964, 7.432], [6.825, 2.545, 9.62], [7.27, 5.04, 10.112], [6.563, 6.434, 9.764], [0.224, 9.252, 5.656], [7.704, 7.586, 9.579], [6.677, 8.81, 7.571], [5.294, 1.069, 11.937], [1.114, 0.074, 6.109], [10.056, 5.0, 5.801], [2.691, 8.866, 8.362], [0.391, 0.531, 7.477], [0.776, 2.673, 11.404], [2.017, 3.678, 11.395], [0.072, 7.45, 7.776], [1.223, 1.496, 5.328], [10.195, 5.828, 9.939], [9.642, 0.778, 12.218], [8.544, 4.627, 5.296], [3.065, 9.298, 9.824], [0.797, 4.043, 5.32], [1.411, 5.143, 11.809], [3.434, 2.932, 5.612], [6.897, 10.034, 10.091], [5.918, 7.465, 7.09], [4.088, 4.281, 7.711], [10.306, 6.548, 5.318], [0.678, 7.371, 14.502], [8.363, 1.619, 7.662], [0.286, 5.98, 8.457], [2.254, 9.002, 13.123], [2.669, 10.062, 6.162], [6.856, 6.656, 15.212], [9.507, 0.617, 8.284], [7.537, 9.067, 8.917], [5.611, 6.534, 8.382], [2.092, 7.518, 6.149], [8.942, 9.605, 8.389], [4.738, 3.371, 6.514], [8.666, 3.115, 11.335], [9.843, 1.315, 9.69], [7.131, 2.637, 8.052], [1.788, 3.089, 7.574], [9.438, 6.11, 12.541], [5.706, 2.26, 7.285], [6.842, 6.506, 6.152], [6.749, 7.295, 13.686], [4.396, 10.172, 9.917], [9.823, 1.942, 11.172], [1.895, 8.445, 14.584], [5.738, 6.781, 11.109], [4.286, 6.74, 13.265], [3.754, 0.848, 16.789], [5.496, 9.079, 12.211], [3.13, 7.977, 10.814], [1.851, 8.621, 11.628], [0.138, 6.12, 11.467], [1.808, 2.898, 5.936], [3.081, 8.616, 6.796], [6.435, 2.774, 16.979], [2.014, 9.509, 22.647], [9.004, 0.654, 19.032], [5.514, 9.507, 22.642], [4.134, 8.878, 17.886], [0.203, 6.987, 18.465], [9.031, 5.973, 19.04], [3.765, 3.109, 22.209], [2.045, 3.088, 18.667], [3.91, 2.012, 18.523], [8.494, 3.368, 15.18], [3.828, 3.28, 16.731], [3.767, 4.579, 20.818], [7.267, 4.578, 20.827], [5.432, 4.549, 17.419], [2.023, 7.066, 22.591], [1.715, 8.231, 18.188], [0.264, 4.582, 20.83], [7.264, 3.105, 22.213], [9.195, 8.236, 17.699], [6.718, 7.629, 16.493], [9.014, 7.065, 22.598], [3.603, 7.18, 18.521], [0.228, 1.93, 18.458], [5.563, 0.782, 18.998], [7.761, 0.587, 16.691], [1.96, 5.78, 18.929], [2.018, 4.258, 22.638], [7.269, 1.853, 20.627], [7.165, 1.97, 15.315], [3.773, 7.107, 20.632], [0.257, 1.856, 20.632], [0.304, 5.705, 16.901], [5.517, 5.696, 21.115], [0.262, 9.827, 20.833], [7.268, 7.105, 20.636], [3.068, 7.678, 15.368], [3.763, 9.827, 20.826], [9.013, 4.256, 22.646], [9.185, 4.364, 16.699], [2.014, 4.393, 17.168], [3.766, 8.358, 22.219], [2.489, 9.929, 17.379], [0.264, 8.361, 22.226], [9.015, 5.697, 21.122], [2.203, 0.596, 18.997], [5.516, 1.813, 22.579], [7.265, 8.357, 22.223], [3.764, 1.852, 20.627], [2.312, 1.905, 14.767], [7.267, 9.825, 20.828], [5.516, 7.063, 22.592], [9.325, 9.917, 16.366], [0.263, 3.109, 22.217], [5.23, 3.499, 19.033], [5.516, 10.941, 21.11], [0.267, 7.108, 20.641], [9.013, 9.508, 22.651], [2.013, 10.944, 21.115], [5.512, 4.255, 22.639], [7.429, 7.007, 18.32], [1.793, 9.943, 10.65], [0.425, 3.171, 16.753], [8.432, 6.091, 15.217], [2.013, 1.817, 22.583], [9.013, 10.945, 21.116], [7.319, 1.714, 18.541], [2.018, 5.698, 21.116], [1.62, 9.807, 15.423], [9.011, 1.814, 22.59], [8.94, 3.081, 18.283], [5.51, 6.258, 18.845], [7.377, 5.228, 17.384], [9.429, 7.184, 14.08], [2.653, 4.62, 14.769], [1.088, 0.876, 14.958], [9.999, 0.703, 14.815], [8.941, 8.795, 14.686], [5.202, 1.793, 14.55], [9.03, 0.605, 13.548], [7.418, 0.754, 13.71], [5.653, 5.521, 15.298], [3.694, 5.808, 16.977], [5.908, 0.98, 13.383], [0.403, 10.836, 17.252], [3.195, 3.182, 12.472], [3.808, 1.848, 15.586], [3.805, 6.03, 14.889], [2.636, 3.209, 14.014], [4.763, 2.673, 12.07]]}, "run_times": ["melt and quench of 2 cells with the learned potential PET-MAD, 64 runs (162 atoms): 3,351 to 7,059 s each on 4 vCPUs (AMD EPYC).", "r²SCAN relaxation, 128 runs (162 atoms): 124 to 1,234 s each on 16 vCPUs (AMD EPYC, Intel Xeon).", "HSE06 single point, 4 runs (162 atoms): 381 to 1,154 s each on 16 vCPUs (AMD EPYC, Intel Xeon)."]}